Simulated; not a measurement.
{"formula": "CuZnRhO4", "space_group": "Imma", "property": "lattice thermal conductivity", "of": {"temperature_K": 600}, "method": {"name": "the phonons' Boltzmann equation with three-phonon, four-phonon and isotope scattering but none by electrons or spins, and wave-like tunnelling between branches, on forces from r²SCAN", "program": "The DFT code, phono3py 4.13 and FourPhonon 1.3, with our own scripts for the force constants", "known_error": "In our test on six metals, against the lattice's part in published calculations that have the electrons' scattering, three came within 15% and three were about 2 to 4 times too high, and four carbides and nitrides that we checked for their high values were 4 to 9 times too high."}, "notes": ["The conductivity is a mean over directions, for the perfect lattice as it is at 0 K, whether or not that survives to this temperature.", "The force constants were fitted to the forces in 100 randomly displaced supercells, without the long-range forces of Born charges, which need a gap.", "The forces are those of the ferromagnetic state that was calculated, at 0 K. Heat that the spins carry is left out, and so is their scattering of phonons. That scattering would lower the lattice's part, above all where the spins are disordered.", "In r²SCAN the crystal has no gap, or one of under 0.1 eV. Heat that electrons carry, which is most of a good metal's, is left out, and so is their scattering of phonons. In our test, InAs, InSb and black phosphorus, whose calculated gaps are under 0.1 eV, came within 13% of their measured conductivities. Cu, TiC and θ-TaN came within 15% of the lattice's part in published calculations that have that scattering, but W was 4 times as high. Al was about 2 to 3.5 times as high as published even without it. TiN, HfN, TaC and NbC, which were checked for their high values, were 4 to 9 times as high as published lattice parts.", "The strongest bonds set the cubic forces' share, which says little of a loosely held atom.", "The carriers' medians are weighted by the heat that each mode carries, and that of the free path needn't be the product of the other two. These medians follow whichever modes still carry the heat, so more scattering can raise them.", "Branches are counted from the lowest at each wavevector.", "The phonons' mesh has 630 wavevectors, and a listed mode's share of the heat is that of all its equivalent wavevectors together. The modes nearest Γ also stand for the longer waves that the mesh misses, so their shares, and those of the lowest frequencies, depend on the mesh.", "Tunnelling between branches is in the conductivity, and is left out of the shares of the heat and of the medians.", "The crystal is taken as perfectly ordered, and any mixing of its elements on one kind of site, as in a solid solution, would usually lower the conductivity, and greatly if their masses differ widely.", "An element's sites are numbered in the order in which the structure lists them.", "The heat capacity and the diffusivity too are the vibrations' alone.", "The supercells' electrons are smeared by 0.2 eV, which weakens any anomaly that comes from the Fermi surface.", "Wavevectors q are in the reciprocal axes of the conventional cell.", "The remaining notes are on the crystal's structure and ground state.", "r²SCAN binds monovalent Cu in oxides too weakly against divalent Cu and the metal, by about 0.1 eV for each Cu atom in our test against measurement. So it makes Cu₂O unstable against CuO and Cu, though the real one is stable.", "Without a U, r²SCAN can turn an insulating oxide or halide with moments into a metal.", "r²SCAN can give a metal moments that are too large, or that the real one lacks, and can choose the wrong order."], "caution": "The crystal's structure or ground state is in some doubt; see the notes after the results.", "values": {"conductivity_W_per_m_K": 10, "conductivity_by_axis_W_per_m_K": {"a": 9.3, "b": 12, "c": 9.4}, "isotopically_pure_conductivity_W_per_m_K": 10, "conductivity_in_100_nm_grains_W_per_m_K": 5.9, "conductivity_by_axis_within_one_100_nm_grain_W_per_m_K": {"a": 5.2, "b": 7.2, "c": 5.4}, "frequency_below_which_heat_is_carried_in_100_nm_grains_cm-1": {"50%": 84, "90%": 215}, "percent_of_heat_by_the_lowest_three_branches_in_100_nm_grains": 78, "lattice_thermal_diffusivity_mm2_per_s": 2.8, "isochoric_heat_capacity_MJ_per_m3_K": 3.64, "heat_carriers": {"median_free_path_nm": 69, "median_speed_km_per_s": 3.3, "median_lifetime_ps": 16, "percent_of_heat_capacity_that_carries_half_the_heat": 0.48}, "frequency_below_which_heat_is_carried_cm-1": {"50%": 63, "90%": 165}, "percent_of_heat_by_frequency_cm-1": {"0 to 25": 6, "25 to 50": 29, "50 to 75": 24, "75 to 100": 17, "100 to 125": 10, "125 to 150": 2, "150 to 175": 1, "175 to 200": 3, "200 to 225": 2, "over 225": 5}, "percent_of_heat_by_branch": {"1": 25, "2": 41, "3": 22, "4": 1, "5": 1, "6": 0, "7 to 42": 10}, "modes_that_carry_the_most_heat": [{"branch": 2, "at": "q = (1/9, 0, 0)", "equivalent_wavevectors": 2, "frequency_cm-1": 20, "speed_km_per_s": 3.2, "lifetime_ps": 260, "percent_of_heat": 3.6}, {"branch": 2, "at": "q = (0, 1/7, 0)", "equivalent_wavevectors": 2, "frequency_cm-1": 27, "speed_km_per_s": 3.4, "lifetime_ps": 160, "percent_of_heat": 3.4}, {"branch": 2, "at": "q = (0, 0, 1/5)", "equivalent_wavevectors": 2, "frequency_cm-1": 27, "speed_km_per_s": 3.4, "lifetime_ps": 140, "percent_of_heat": 3.1}, {"branch": 1, "at": "q = (0, 0, 1/5)", "equivalent_wavevectors": 2, "frequency_cm-1": 26, "speed_km_per_s": 3.3, "lifetime_ps": 150, "percent_of_heat": 3.0}, {"branch": 1, "at": "q = (1/9, 1/7, 0)", "equivalent_wavevectors": 4, "frequency_cm-1": 34, "speed_km_per_s": 3.3, "lifetime_ps": 92, "percent_of_heat": 2.9}, {"branch": 2, "at": "q = (1/9, 1/7, 1/5)", "equivalent_wavevectors": 8, "frequency_cm-1": 44, "speed_km_per_s": 3.4, "lifetime_ps": 42, "percent_of_heat": 2.6}, {"branch": 3, "at": "q = (0, 1/7, 0)", "equivalent_wavevectors": 2, "frequency_cm-1": 54, "speed_km_per_s": 6.7, "lifetime_ps": 30, "percent_of_heat": 2.5}, {"branch": 3, "at": "q = (1/9, 0, 0)", "equivalent_wavevectors": 2, "frequency_cm-1": 40, "speed_km_per_s": 6.2, "lifetime_ps": 45, "percent_of_heat": 2.3}], "heat_capacity_weighted_anharmonic_linewidth_percent_of_frequency": 2.8, "cubic_forces_at_classical_thermal_displacements_percent_of_harmonic": 23, "four_phonon_percent_of_heat_carrying_phonons_scattering": 9, "tunnelling_percent_of_conductivity": 5}, "structure": {"cell": {"a": 5.875, "b": 6.013, "c": 8.392}, "sites": [["Cu", "4c", 0.25, 0.25, 0.25], ["Zn", "4e", 0, 0.25, 0.6315], ["Rh", "4a", 0, 0, 0], ["O", "8h", 0, 0.0227, 0.2402], ["O", "8i", 0.2299, 0.25, 1.0096]], "relaxed_in": "r²SCAN", "starting_structure": "a calculated one from the Alexandria database"}, "ground_state": {"method": "r²SCAN", "program": "dft", "energy_above_hull_meV_per_atom": 30, "magnetic_order": "ferromagnetic", "kind_of_order_is_decided_in_this_method": false}, "notes_on_the_results": {"notes": ["The conductivity would be 10% higher without four-phonon scattering, and 1% lower in the relaxation-time approximation.", "Our own correction for the longest sound waves, which phono3py's mesh samples poorly, gives 15% of the conductivity.", "The grains' walls are taken to scatter every phonon. The conductivity in grains includes 0.49 W/(m K) of tunnelling, which was calculated again with the walls' scattering added to the modes' widths. The values by axis within one grain include tunnelling.", "Tunnelling isn't calculated again for the mean values without four-phonon scattering and with one isotope of each element, but is held at 0.49 W/(m K).", "By the fitted force constants, the lowest optical mode at Γ is 152 cm⁻¹, moving the atoms mostly along c, with 84% of its kinetic energy on Zn and 16% on O (12% on O2); and the lowest mode of the waves that double the cell, at q = (1/2, 0, 1/2), is 75 cm⁻¹, with 46% of its kinetic energy on Rh, 21% on O (11% on O1 and 10% on O2), 21% on Zn and 13% on Cu. A mode can be low because its atoms are heavy, so these shares needn't show which atom is held most loosely.", "A separate calculation of its harmonic spectrum, by frozen waves, found no imaginary mode at its own wavevectors.", "The remaining notes are on the crystal's structure and ground state.", "The magnetic order is undecided, since the lowest states are too close to rank with confidence."]}, "run_times": {"this_property": ["Drawing of randomly displaced supercells: 2 s on 4 vCPUs (AMD EPYC).", "r²SCAN single point, 104 runs (spin-polarised): from 29 s (42 atoms, 36 k-points) to 2.8 min (70 atoms, 72 k-points) on 16 vCPUs, summing to 2.2 h.", "phono3py and FourPhonon, phonon Boltzmann transport with three-phonon scattering and randomly sampled four-phonon processes, after a fit of force constants to given forces (14 atoms, 630 three-phonon q-points): 5.1 min on 16 vCPUs (AMD EPYC).", "Together these used 36 vCPU-hours."]}}